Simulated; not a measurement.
{"series": "Two layers of GaS, parallel", "what_changes": "the density of added electrons", "about": "These values are gathered from the members' own records, and the series may have further members that aren't given here. A pair of members is compared in the methods that have both. The methods disagree on it if two put it in opposite orders, each by more than any stated margin, and it's otherwise too close to tell if one is within that margin. Signs are counted likewise. A percentage is null where the mean size is within the margin. Agreement between methods doesn't show that they're right.", "quantities": [{"quantity": "the potential's step in the first hollow (AbbA BccB), in mV", "methods_and_checks": ["Plane-wave PAW DFT in VASP, for free-standing layers with static nuclei, each in its method's own structure. Each layer's type of structure is assumed, and it may never have been made in that form. A stacking's letters are its planes' sites from the bottom, with capitals for the anions and a space between layers. A step is the electrostatic potential in the vacuum above less that below. With carriers, r²SCAN+rVV10's steps are 38% off those measured in bilayers over one gate, and mostly too high. The atoms are held."], "members": [{"member": "−3×10¹³ electrons/cm²", "r²SCAN+rVV10": -6.1, "LDA": -16.0}, {"member": "−1×10¹³ electrons/cm²", "r²SCAN+rVV10": -8.5, "LDA": -20.4}, {"member": "−0.3×10¹³ electrons/cm²", "r²SCAN+rVV10": -9.7, "LDA": -22.5}, {"member": "0×10¹³ electrons/cm²", "r²SCAN+rVV10": -10.3, "LDA": -23.5}, {"member": "+0.3×10¹³ electrons/cm²", "r²SCAN+rVV10": -9.4, "LDA": -20.2}, {"member": "+1×10¹³ electrons/cm²", "r²SCAN+rVV10": -7.8, "LDA": -14.7}, {"member": "+3×10¹³ electrons/cm²", "r²SCAN+rVV10": -4.6, "LDA": -6.1}], "agreement": {"margin": 0.5, "all methods": {"on_each_member's_sign": {"agree": 6}, "on_each_pair's_order": {"agree": 18, "disagree": 2}}, "LDA against r²SCAN+rVV10": {"on_each_member's_sign": {"agree": 7, "disagree": 0}, "on_each_pair's_order": {"agree": 18, "too_close_to_tell": 2}, "mean_difference": -9.57, "mean_absolute_difference_as_percent_of_the_mean_size": 118.8, "mean_absolute_difference_in_changes_between_members_as_percent_of_their_mean_size": 188.8}}}, {"quantity": "the energy of the bridge over the first hollow (AbbA BccB), in meV per cell"}]}